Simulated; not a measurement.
{"formula": "AuSc2NpO8", "space_group": "C2/m", "property": "electric field gradients and quadrupole couplings", "method": {"name": "r²SCAN", "program": "dft", "known_error": "These runs use's own PAW data, which differ from the ground state's."}, "notes": ["The gradients are for atoms at rest. Vzz is the tensor's principal value of largest size. A coupling is the size of eQVzz/h, for the isotope's tabulated quadrupole moment Q (Stone, IAEA, INDC(NDS)-0833, 2021). A site's number counts its element's sites in the structure's order.", "Spin–orbit coupling is left out, which can move the gradients at and beside Au and Np. In our tests it moved some heavy elements' by next to nothing, and Bi's in Bi₂Se₃ by over half.", "The remaining notes are on the crystal's structure and ground state.", "Where empty 5f levels set the gap, that in r²SCAN can be far narrower than a hybrid functional's, and we haven't tested it against measurement."], "caution": "Some of these results are doubtful; see the notes after them.", "structure": {"cell": {"a": 7.111, "b": 6.607, "c": 6.665, "beta": 97.06}, "sites": [["Au", "2a", 0, 0, 0], ["Sc", "4i", 0.4718, 0, 0.2336], ["Np", "2c", 0, 0, 0.5], ["O", "4g", 0, 0.3035, 0], ["O", "4h", 0, 0.3005, 0.5], ["O", "4i", 0.1833, 0, 0.2499], ["O", "4i", 0.2203, 0, 0.6802]], "relaxed_in": "r²SCAN", "starting_structure": "a calculated one from the Alexandria database"}, "values": {"sites": {"Au": {"Vzz_1e21_V_per_m2": 1.92, "asymmetry": 0.81, "Vzz_axis": "at 57° to its shortest bond (to O)", "isotope": "197Au", "quadrupole_coupling_size_MHz": 25.4, "highest_NQR_line_MHz": 14.0}, "Sc": {"Vzz_1e21_V_per_m2": -3.1, "asymmetry": 0.43, "isotope": "45Sc", "quadrupole_coupling_size_MHz": 16.5, "highest_NQR_line_MHz": 3.47}, "Np": {"Vzz_1e21_V_per_m2": null}, "O1": {"Vzz_1e21_V_per_m2": 11.7, "asymmetry": 0.2, "isotope": "17O", "quadrupole_coupling_size_MHz": 7.26, "highest_NQR_line_MHz": 2.16}, "O2": {"Vzz_1e21_V_per_m2": -3.89, "asymmetry": 0.86, "isotope": "17O", "quadrupole_coupling_size_MHz": 2.41, "highest_NQR_line_MHz": 0.651}, "O3": {"Vzz_1e21_V_per_m2": 10.4, "asymmetry": 0.58, "isotope": "17O", "quadrupole_coupling_size_MHz": 6.45, "highest_NQR_line_MHz": 1.83}, "O4": {"Vzz_1e21_V_per_m2": 4.02, "asymmetry": 0.57, "isotope": "17O", "quadrupole_coupling_size_MHz": 2.49, "highest_NQR_line_MHz": 0.707}}}, "ground_state": {"method": "r²SCAN", "program": "dft", "energy_above_hull_meV_per_atom": 71, "magnetic_order": "none"}, "notes_on_the_results": {"notes": ["In 10²¹ V/m², Vzz comes out as +75.2 (asymmetry 0.26) at Np. That isn't given as a value, since the f shell may be partly filled, and this calculation can't be relied on for which of its orbitals are filled.", "By Löwdin's projections in the DFT code, Au's d orbitals hold 8.96 electrons, and dxy + dx²−y² − (dxz + dyz)/2 − dz² is −0.40, with z along the axis of Vzz. These counts move charge from anions to cations, so they compare only between sites with like neighbours, and to about 0.03 electron. A positive imbalance makes Vzz more positive, but uneven p orbitals, which aren't counted, often outweigh it.", "The gradient at Au is less sure than the known error says. Those of linear gold(I) were 11 to 38% too small, and those of square-planar gold(III) up to 1.9 mm/s off, most of all where the measured one is near zero.", "Where the asymmetry is near 1, Vzz's sign and axis say little."]}, "run_times": {"this_property": ["r²SCAN single point with electric field gradients (12 atoms, 256 k-points): 16 s on 4 vCPUs (Intel Xeon).", "r²SCAN single point (12 atoms, 256 k-points): 55 s on 4 vCPUs (Intel Xeon).", "Together these used 4.7 vCPU-minutes."]}}